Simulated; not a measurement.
{"formula": "SrTi11O20", "space_group": "P-1", "property": "relaxed structure and formation energy", "method": {"name": "r²SCAN+U (U = 1.4 eV on Ti)", "program": "dft", "known_error": "On oxides and halides with a U in our tests, it missed measured formation enthalpies by 0.03 eV per atom and volumes by 1% on average. Its competing phases and elements may have used one too. Put on one zero, their energies agreed within 0.13 meV per atom in nine of ten, but about one magnetic run in fifty ended in another state."}, "notes": ["A learned potential took the relaxation's first steps, and DFT finished it. No distortion of lower symmetry was looked for, except any that an order of spins or orbitals brings, so the crystal may be unstable against one.", "The hull is built from a list of measured and predicted phases of these elements, in the same method. Most of those were relaxed by a learned potential and then loosely by DFT, which in a few left the potential's cell as it was.", "The energies of the metals with a U, and of O₂, F₂ and Cl₂, each have a shift that is fitted to measured formation enthalpies.", "A label such as Ti1 counts that element's sites, in the structure's order.", "The formation energy is relative to fcc Sr (ferromagnetic in r²SCAN+U, unlike the real metal; the moments lower it by about 8 meV per atom), Ti's fitted energy and O₂'s fitted energy.", "Our list of phases has no other structure of this formula, so none was compared.", "In our tests on six oxides and oxyhalides of Ti or V with one d electron, the gap in r²SCAN with a U was 0.1 to 0.7 eV too narrow in three, but about 0.8 too wide in the three whose measured gaps are only 0.1 to 0.2 eV.", "r²SCAN+U can choose the wrong magnetic order, or give one to a crystal that really has none.", "A U can give moments to a compound with one d electron that really has none, as it does the metal SrVO₃, and VO₂, whose ions really pair."], "caution": "Some of these results are doubtful; see the notes after them.", "structure": {"cell": {"a": 7.186, "b": 7.738, "c": 13.26, "alpha": 90.49, "beta": 92.9, "gamma": 103.87}, "sites": [["Sr", "2i", 0.0408, 0.1805, 0.2353], ["Ti", "2i", 0.1361, 0.3588, 0.7145], ["Ti", "2i", 0.1756, 0.5712, 0.072], ["Ti", "2i", 0.1766, 0.4224, 0.4863], ["Ti", "2i", 0.1912, 0.0616, 0.5688], ["Ti", "2i", 0.1843, 0.2841, 0.9184], ["Ti", "2i", 0.1857, 0.9248, 1.0007], ["Ti", "2i", 0.2013, 0.8073, 0.4206], ["Ti", "2i", 0.4623, 0.5682, 0.2911], ["Ti", "2i", 0.4832, 0.775, 0.6311], ["Ti", "2i", 0.4899, 0.0645, 0.7943], ["Ti", "2i", 0.4876, 0.7037, 0.8745], ["O", "2i", 0.0047, 0.8359, 0.5265], ["O", "2i", 0.0034, 0.321, 0.0279], ["O", "2i", 0.0044, 0.3971, 0.8267], ["O", "2i", 0.0042, 0.1202, 0.6699], ["O", "2i", 0.0022, 0.5527, 0.3976], ["O", "2i", 0.0257, 0.0445, 0.905], ["O", "2i", 0.3239, 0.6748, 0.5154], ["O", "2i", 0.3161, 0.9542, 0.6683], ["O", "2i", 0.3308, 0.8811, 0.8735], ["O", "2i", 0.3172, 0.3222, 0.6004], ["O", "2i", 0.3255, 0.5341, 0.9532], ["O", "2i", 0.3181, 0.3853, 0.3703], ["O", "2i", 0.3348, 0.1829, 0.027], ["O", "2i", 0.3383, 0.4519, 0.1697], ["O", "2i", 0.3407, 0.8256, 0.0994], ["O", "2i", 0.3343, 0.0523, 0.4517], ["O", "2i", 0.3374, 0.2569, 0.7969], ["O", "2i", 0.3457, 0.5832, 0.7348], ["O", "2i", 0.3588, 0.7643, 0.3044], ["O", "2i", 0.382, 0.1202, 0.2344]], "relaxed_in": "r²SCAN+U (U = 1.4 eV on Ti)", "before_relaxation": {"source": "a calculated one from the Materials Project", "space_group": "P-1", "cell": {"a": 7.14, "b": 7.663, "c": 13.146, "alpha": 90.35, "beta": 92.9, "gamma": 103.75}, "sites": [["Sr", "2i", 0.0399, 0.1881, 0.2401], ["Ti", "2i", 0.1446, 0.3654, 0.7131], ["Ti", "2i", 0.1648, 0.568, 0.0703], ["Ti", "2i", 0.1772, 0.4204, 0.4868], ["Ti", "2i", 0.181, 0.0637, 0.5623], ["Ti", "2i", 0.1836, 0.2874, 0.916], ["Ti", "2i", 0.1841, 0.9223, 0.9978], ["Ti", "2i", 0.1974, 0.7999, 0.4188], ["Ti", "2i", 0.4663, 0.5734, 0.2915], ["Ti", "2i", 0.481, 0.7915, 0.6335], ["Ti", "2i", 0.4916, 0.0716, 0.7957], ["Ti", "2i", 0.493, 0.7039, 0.873], ["O", "2i", 0.0007, 0.8206, 0.5337], ["O", "2i", 0.0037, 0.3169, 0.0327], ["O", "2i", 0.0037, 0.4046, 0.8251], ["O", "2i", 0.006, 0.1226, 0.6671], ["O", "2i", 0.0101, 0.5455, 0.3975], ["O", "2i", 0.0155, 0.0471, 0.9045], ["O", "2i", 0.3217, 0.6703, 0.521], ["O", "2i", 0.3224, 0.954, 0.668], ["O", "2i", 0.3242, 0.8825, 0.877], ["O", "2i", 0.3247, 0.3295, 0.5954], ["O", "2i", 0.3248, 0.534, 0.9526], ["O", "2i", 0.327, 0.3802, 0.3735], ["O", "2i", 0.3307, 0.1745, 0.0231], ["O", "2i", 0.3322, 0.4503, 0.1672], ["O", "2i", 0.3323, 0.8177, 0.0964], ["O", "2i", 0.3395, 0.0504, 0.447], ["O", "2i", 0.3408, 0.2627, 0.7989], ["O", "2i", 0.349, 0.5966, 0.7329], ["O", "2i", 0.3495, 0.768, 0.3052], ["O", "2i", 0.3779, 0.1191, 0.2332]]}}, "values": {"formation_energy_eV_per_atom": -3.261, "energy_above_hull_meV_per_atom": 4, "band_gap_eV": 0.58, "density_g_per_cm3": 4.34, "volume_Å3_per_atom": 11.17, "magnetic_order": "antiferromagnetic", "kind_of_order_is_decided_in_this_method": true, "net_moment_μB_per_formula_unit": 0.0, "dimensions_of_bonding": 3, "is_polar": false, "nearest_neighbours_Å": {"Ti–O": 1.84, "Sr–O": 2.49}, "neighbours": {"Sr": "12 O at 2.49 to 3.65 Å and 2 Ti at 3.45 and 3.47 Å [3 more O at 3.71 to 3.80 Å]", "Ti1, Ti4, Ti8, Ti10 and Ti11": "6 O at 1.84 to 2.16 Å [TiO₆ octahedron, uneven bonds, angles 77 to 107°]", "Ti2, Ti3, Ti6, Ti7 and Ti9": "6 O at 1.91 to 2.15 Å [TiO₆ octahedron, uneven bonds, angles 79 to 103°]", "Ti5": "6 O at 1.93 to 2.08 Å [TiO₆ octahedron, angles 83 to 100°]", "O1 and O2": "4 Ti at 1.99 to 2.14 Å and 1 Sr at 2.99 to 3.19 Å", "O3": "3 Ti (1 at 1.86, 1 at 1.97 and 1 at 2.08 Å) and 1 Sr at 3.46 Å", "O4, O6 and O20": "3 Ti at 1.92 to 2.09 Å and 1 Sr at 2.49 to 2.61 Å", "O5, O10, O17 and O18": "4 Ti at 1.97 to 2.16 Å", "O7, O11, O13, O15, O16 and O19": "3 Ti at 1.84 to 2.06 Å", "O8, O9 and O14": "3 Ti at 1.87 to 2.11 Å and 1 Sr at 2.79 to 2.90 Å", "O12": "3 Ti (1 at 1.90, 1 at 1.94 and 1 at 2.11 Å) and 1 Sr at 2.79 Å"}, "shortest_distances_of_other_pairs_Å": {"Ti–Ti": 2.79}, "lowest_mixture_of_other_formulas": [{"formula": "Ti3O5", "space_group": "Cmc2_1", "share_of_atoms": 0.75, "formation_energy_eV_per_atom": -3.22, "structure_is_from": "our own calculations"}, {"formula": "SrTiO3", "space_group": "I4/mcm", "share_of_atoms": 0.156, "formation_energy_eV_per_atom": -3.459, "structure_is_from": "the Materials Project"}, {"formula": "TiO2", "space_group": "I4_1/amd", "share_of_atoms": 0.094, "formation_energy_eV_per_atom": -3.301, "structure_is_from": "the Materials Project"}], "energy_above_that_mixture_meV_per_atom": 4}, "notes_on_the_results": {"notes": ["The Ti₃O₅ in the mixture lies 24 meV per atom below a measured form, which is in space group C2/m (COD 2310725).", "The TiO₂ in the mixture lies 8 meV per atom below its usual form, which is in space group P4_2/mnm (COD 9001681).", "The relaxed crystal is itself among the listed phases, one from the Materials Project, and the Materials Project or the COD lists a sample in its space group.", "Occupations of the d shells' natural orbitals, out of 1 for each spin, with U = 1.4 eV on Ti: Ti1, majority 0.40, 0.28, 0.26, 0.18, 0.17 and minority 0.27, 0.26, 0.18, 0.14 × 2; Ti2, majority 0.88, 0.25, 0.20, 0.13, 0.12 and minority 0.23, 0.20, 0.11, 0.10, 0.08; Ti3, majority 0.90, 0.25, 0.21, 0.13, 0.12 and minority 0.22, 0.20, 0.11, 0.10, 0.08; Ti4, majority 0.36, 0.28, 0.26, 0.20, 0.17 and minority 0.27, 0.26, 0.16, 0.15, 0.13. Other sites are left out.", "The electrons with a U may settle in several states, and this is the lowest that a search found in this cell.", "Whether the band gap is direct is left open, since the calculated cell is nearly 4 copies of a smaller one, whose bands it folds together."]}, "run_times": {"relaxation_and_ground_state": ["The learned potential PET-MAD, first guess at the structure, which DFT may not use (64 atoms): 24 s on 4 vCPUs (AMD EPYC).", "r²SCAN+U single point, 60 runs: from 28 s (128 atoms, 4 k-points, spin-polarised, light settings) to 8.7 min (128 atoms, 16 k-points, spin-polarised, light settings) on 16 vCPUs, summing to 2.9 h.", "r²SCAN+U search for the lowest filling of the orbitals, 2 runs (spin-polarised, light settings): 2.0 min (128 atoms, 2 k-points) and 6.1 min (64 atoms, 4 k-points) on 16 vCPUs (AMD EPYC).", "r²SCAN+U relaxation, 9 runs: from 2.2 min (64 atoms, 32 k-points, 11 steps) to 30 min (128 atoms, 16 k-points, spin-polarised, 30 steps) on 16 vCPUs (AMD EPYC), summing to 2.1 h.", "r²SCAN+U single point, 6 runs (spin-polarised, light settings): from 3.0 min (64 atoms, 32 k-points) to 16 min (128 atoms, 16 k-points) on 16 vCPUs (AMD EPYC), summing to 61 min.", "r²SCAN+U single point with band energies, 2 runs (128 atoms, 36 k-points, spin-polarised): 11 min (bands at 46 k-points) and 12 min (bands at 80 k-points) on 16 vCPUs.", "Together these used 104 vCPU-hours."]}}